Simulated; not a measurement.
{"formula": "TiO2", "space_group": "Pbca", "property": "point defect", "of": {"defect": "interstitial H"}, "method": {"name": "HSE06 supercell at one k-point, with the atoms held where r²SCAN left them after a search in PBEsol, and corrected for its size", "program": "VASP 6.6.1, with our DFT code for the band gap and the permittivities, and pydefect 0.10.1 for the correction", "known_error": "This sort of defect wasn't checked systematically, but donors' levels deeper than 0.1 eV were 0.3 eV from measured ones on average, and anion vacancies' 0.5 eV."}, "notes": ["Charges from +1 to −1 were calculated, in a supercell of 96 atoms whose images lie 10.7 Å apart. There, at one mean-value k-point, away from Γ, VASP relaxed 13 defect structures with PBEsol, and then, with r²SCAN, the best at each charge that the defect held. A relaxation stops, often at its first step in the second functional, once it is predicted to gain under 4 meV more in the first or 8 meV in the second, and that gain is counted. One that runs out of steps may have up to 50 meV left. The size correction (after Kumagai and Oba) uses a static permittivity of 51 to 78 by axis.", "Only its likeliest places were calculated, so a lower one may have been missed. Only the nearest neighbours are listed, so longer bonds may be left out.", "In such a compound of Ti, HSE06's gap may be too wide as well as too narrow, and the levels' depths err with it.", "The remaining notes are on the crystal's structure and ground state.", "The gap in r²SCAN is typically 20 to 30% too narrow, by our tests."], "caution": "Some of these results are doubtful; see the notes after them.", "values": {"host_band_gap_eV": 3.87, "stable_charges": [1, 0], "further_charges_may_be_stable": true, "transition_levels": [{"charges": "+1/0", "above_valence_band_eV": null, "below_conduction_band_eV": null}]}, "structure": {"cell": {"a": 5.135, "b": 9.189, "c": 5.454}, "sites": [["Ti", "8c", 0.1382, 0.129, 0.0944], ["O", "8c", 0.0353, 0.7302, 0.11], ["O", "8c", 0.1829, 0.5103, 0.3511]], "relaxed_in": "r²SCAN", "starting_structure": "a measured one from the Crystallography Open Database"}, "ground_state": {"method": "r²SCAN", "program": "our DFT code", "energy_above_hull_meV_per_atom": 0, "magnetic_order": "none"}, "notes_on_the_results": {"notes": ["VASP then ran HSE06 on two of the defect's structures and on the perfect cell, with the atoms held. Those are the states that were stable in r²SCAN or might become so, and the hybrid hasn't tested any other charge. The valence-band top is the perfect cell's highest level, moved by r²SCAN's step from its k-point to the true top, and the gap of 3.9 eV is HSE06's by our DFT code.", "A carrier is widely spread in the hybrid. In so small a cell its exchange with itself and the size correction then make its level too deep, so that isn't settled.", "As the Fermi level rises through the gap, the defect's charge goes from +1 to 0. (+1/0) isn't settled, and came out 3.72 eV above the valence-band top and 0.15 eV below the conduction-band bottom. No negative state was found to be stable in the gap (but no starting structure put a second electron into the first one's distortion).", "Counting from the valence-band top, the study from r²SCAN's energies, in the same gap, has (+1/0) at 3.71 eV. That study's energy at a charge of 0 isn't plain r²SCAN's, whose self-interaction tends to spread a carrier. The trapped electron's energy is taken from its orbital, as calculated in the same structure without that carrier. Not all of that study's levels are settled.", "At a charge of +1, it has 1 O at 0.99 Å. At a charge of 0, with one unpaired electron and 38% of the atoms' spin on one Ti, it has 1 O at 0.98 Å.", "At a charge of 0 a carrier has a wide orbital, which in so small a cell gains up to 0.13 eV too much by exchange with itself, so it may be bound that much less.", "Another form of this crystal is 5 meV per atom lower, so this one may be unstable to a distortion that this supercell can't hold."]}, "run_times": {"this_property": ["Our DFT code, r²SCAN single point (24 atoms, 36 k-points): 10 s on 4 vCPUs (AMD EPYC).", "Our DFT code, HSE06 single point with band energies (24 atoms, 54 k-points, bands at 1 k-point): 77 s on 16 vCPUs (AMD EPYC).", "Our DFT code, r²SCAN single point with band energies (24 atoms, 72 k-points, bands at 4 k-points): 15 s on 4 vCPUs (AMD EPYC).", "Our DFT code, r²SCAN DFPT Γ-point phonons, permittivity and Born charges with their ground state (24 atoms, 72 k-points, further k-points of its own for the field's response): 79 s on 16 vCPUs (AMD EPYC).", "pydefect, finite-size charge corrections, 21 runs: 2 to 4 s each on 4 vCPUs, summing to 55 s.", "Its runs, timed or not, include those on the perfect crystal, and the semilocal search for the defect's structures."]}}